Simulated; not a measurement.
{"formula": "CaIn2P2", "space_group": "P6_3/mmc", "property": "point defect", "of": {"defect": "interstitial H"}, "method": {"name": "HSE06 supercell at one k-point, with the atoms held where r²SCAN left them after a search in PBEsol, and corrected for its size", "program": "VASP 6.6.1, with our DFT code for the band gap and the permittivities, and pydefect 0.10.1 for the correction", "known_error": "Hydrogen's levels were 0.09 eV from measured ones on average in eight semiconductors."}, "notes": ["Charges from +1 to −1 were calculated, in a supercell of 70 atoms whose images lie 10.7 Å apart. There, at one mean-value k-point, away from Γ, VASP relaxed twelve defect structures with PBEsol, and then, with r²SCAN, the best at each charge that the defect held. A relaxation stops, often at its first step in the second functional, once it is predicted to gain under 4 meV more in the first or 8 meV in the second, and that gain is counted. One that runs out of steps may have up to 50 meV left. The size correction (after Kumagai and Oba) uses a static permittivity of 15.9 to 19.5 by axis.", "Only its likeliest places were calculated, so a lower one may have been missed. Only the nearest neighbours are listed, so longer bonds may be left out."], "caution": "Some of these results are doubtful; see the notes after them.", "structure": {"cell": {"a": 4.048, "c": 17.479}, "sites": [["Ca", "2a", 0, 0, 0], ["In", "4f", "1/3", "2/3", 0.1701], ["P", "4f", "1/3", "2/3", 0.6027]], "relaxed_in": "r²SCAN", "starting_structure": "a measured one from the Crystallography Open Database"}, "values": {"host_band_gap_eV": 1.12, "stable_charges": null, "transition_levels": [{"charges": "+1/-1", "above_valence_band_eV": null, "below_conduction_band_eV": null}]}, "ground_state": {"method": "r²SCAN", "program": "our DFT code", "energy_above_hull_meV_per_atom": 0, "magnetic_order": "none"}, "notes_on_the_results": {"notes": ["VASP then ran HSE06 on two of the defect's structures and on the perfect cell, with the atoms held. Those are the states that were stable in r²SCAN or might become so, and the hybrid hasn't tested any other charge. The valence-band top is the perfect cell's highest level, moved by r²SCAN's step from its k-point to the true top, and the gap of 1.1 eV is HSE06's by our DFT code.", "As the Fermi level rises through the gap, the defect's charge seems to go from +1 to −1. (+1/−1) isn't settled: at a charge of 0, the search for a trapped hole found only one that has at most a quarter of its orbital on any one atom, and whose depth this method can't give. Whatever that state's energy, the charges +1 and −1 cross 0.54 eV above the valence-band top and 0.58 eV below the conduction-band bottom, so the acceptor level is at least that deep. The charge of +1 may not be stable at all, since the state at a charge of 0 may lie lower.", "Counting from the valence-band top, the study from r²SCAN's energies, in the same gap, has (+1/−1) unsettled at 0.46 eV.", "At a charge of +1, it has 1 P at 1.47 Å. At a charge of −1, it has 3 In at 2.12 to 2.39 Å.", "The remaining notes are on the crystal's structure and ground state.", "At its size, the gap in r²SCAN is typically 20 to 40% too narrow, by our tests, and can be under half the real one."]}, "run_times": {"this_property": ["Our DFT code, r²SCAN single point (10 atoms, 72 k-points): 11 s on 4 vCPUs (Intel Xeon Platinum 8488C).", "Our DFT code, HSE06 single point with band energies (10 atoms, 98 k-points, bands at 3 k-points): 84 s on 16 vCPUs (AMD EPYC).", "Our DFT code, r²SCAN single point with band energies (10 atoms, 98 k-points, bands at 4 k-points): 9 s on 4 vCPUs (AMD EPYC).", "Our DFT code, r²SCAN DFPT Γ-point phonons, permittivity and Born charges with their ground state (10 atoms, 128 k-points, further k-points of its own for the field's response): 95 s on 16 vCPUs (Intel Xeon).", "pydefect, finite-size charge corrections, 31 runs: 2 to 4 s each on 4 vCPUs, summing to 73 s.", "Its runs, timed or not, include those on the perfect crystal, and the semilocal search for the defect's structures."]}}